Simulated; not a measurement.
{"film": "amorphous In–Ga–Zn oxide (In:Ga:Zn = 5:1:6)", "defect": "one added H", "method": "Plane-wave PAW DFT in VASP 6.6.1, with the potentials In_d, Ga_d_GW, Zn, O and H, at 450 eV, in a periodic amorphous cell of about 72 metal atoms, made self-consistent at the one k-point (¼, ¼, ¼). Each run begins with a rough one in PBEsol, which in a charged cell gives a BRMIX warning, as it starts from neutral atoms. Every run is a single point at a structure that r²SCAN relaxed in our DFT code, in a cell that a learned potential had quenched. A defect's structure is a minimum from a search about one site. It needn't be the lowest there, nor its charge the stable one. The cell has one defect for about 100 O, and a uniform background cancels any charge. Its O are matched to the perfect film's by the least movement, which also names any vacant site, and a distance from the defect is from the nearest of that site and its H. r²SCAN and LAK are meta-GGAs, and HSE06 is a screened hybrid. A quadrupole coupling, as NMR sees it, is C_Q = eQV_zz/h, where V_zz is the largest principal value in size of the electric field gradient at the nucleus, with the atoms at rest and no spin. η is that tensor's asymmetry, from 0 to 1, and near 1 the sign of C_Q means little. Q is 2.85783 for ²H, −25.58 for ¹⁷O, 772 for ¹¹⁵In, 107 for ⁷¹Ga and 122 for ⁶⁷Zn, in mb (Pyykkö, Mol. Phys. 116, 1328, 2018), the last good to 8%. The cores are frozen, so their polarisation is left out. The atoms described are any H, any hydroxyl's O, the nearest metal to any H on metal and, where electrons are trapped, the nearby metal or pair of metals whose spheres gain most s electrons in r²SCAN. Beside an H, those must also match the metals that hold the electrons in our DFT code. If that leaves no O or no metal, the most changed one is added, which is that within 4 Å whose 1s level the defect moves most, up or down. In, Ga and Zn count as bonded to O within 2.65, 2.35 and 2.5 Å, and to H within 2.45, 2.2 and 2.25, and H to O within 1.3.", "film's_making": "The film is modelled by 7 cubic, periodic and stoichiometric cells of 162 atoms, with no surface and no hydrogen of their own. A learned potential cooled each from a melt, at 10 K/ps from 1,900 to 700 K, at no pressure. 1 more of this film's cells was dropped for beginning to crystallise. r²SCAN relaxed the cells to zero pressure, though a cube keeps a shear stress of about 1 GPa, and aged them: it put a vacancy (neutral, and +2) or a proton at each O, or a hydride beside each metal atom, relaxed, undid that and relaxed again, and kept any form that was over 0.04 eV lower with no O–O or metal–metal bond. A wider search can still find lower ones. A sputtered or ALD film isn't made so, and its structure may differ.", "known_errors": "Against PySCF's r²SCAN with all electrons in 11 small molecules, the gradients at In, Ga and Zn were on average 10 to 12% too small with the usual potentials, and 2 to 4% with semicore ones, which free the next s and p shells. With either they were about 4% too small at O, and 3% too large at H. In four cells of amorphous InGaZnO₄, semicore potentials raised In's by 10%, Ga's by 9% and Zn's by 4%. No value here is corrected for that. In five defects' cells with the usual potentials, a cutoff of 600 eV or four k-points moved an element's in r²SCAN by under 1% on average. No larger cell was tried, and no second code has repeated a film.", "lab_check": "Against seven measured couplings of Zn, Ga and O in crystalline oxides and hydroxides, r²SCAN's median miss was 20%, which misses our bar of 15%, LAK's 20% and HSE06's 18%. r²SCAN's were 20 to 26% too small at three Ga, 43% at the one Zn, and up to 17% too large at three O. With semicore potentials, which we tried afterwards, its median miss was 18%. We found none at In or H, or in a film.", "series": "Quadrupole couplings: added H atoms in amorphous In–Ga–Zn oxide (In:Ga:Zn = 5:1:6)", "cell": {"name": "cell 6, site 130", "atoms_with_no_defect": "In30 Ga6 Zn36 O90", "side_Å": 12.75, "film's_density_g/cm³": 6.14}, "charge": "+1", "hydrogen_is": "a hydroxyl", "atoms_within_4_Å_of_the_defect_or_described_below,_by_their_numbers_in_this_cell,_xyz_in_Å": "H 162: 0.00 0.00 0.00; O 118: 0.51 -0.39 -0.73; O 130: -2.36 -0.39 -0.45; O 107: 2.03 0.24 1.41; In 15: -1.12 -1.64 -1.63; O 138: -1.28 1.56 1.59; In 14: 2.45 0.75 -0.66; Zn 39: 0.05 0.97 -2.48; O 78: -0.77 2.26 -1.22; Zn 68: -2.24 1.49 -0.14; In 27: 0.50 1.39 2.65; In 24: 1.65 -1.91 1.75; Zn 61: -1.86 -2.17 1.41; O 137: -0.21 -1.96 2.57; Zn 49: -0.06 3.24 0.34; O 147: -1.18 -3.15 -0.18; O 160: -0.63 -0.64 -3.37; O 154: 1.92 1.30 -2.68; O 119: 1.35 3.03 1.70; O 136: 2.24 -3.05 0.19", "nuclei": [{"nucleus": "²H of atom 162", "is": "a hydroxyl's H", "neighbours_(and_how_many_O_each_metal_has)": "nearest O at 0.970 and 2.44 Å; its O has In at 2.24 Å (6 O), In at 2.25 Å (5 O), Zn at 2.27 Å (5 O)", "C_Q_MHz": {"r²SCAN": 0.29, "LAK": 0.29, "HSE06": 0.292}, "η": {"r²SCAN": 0.05, "LAK": 0.05, "HSE06": 0.05}}, {"nucleus": "¹⁷O of atom 118", "is": "a hydroxyl's O", "neighbours_(and_how_many_O_each_metal_has)": "In at 2.24 Å (6 O), In at 2.25 Å (5 O), Zn at 2.27 Å (5 O); H at 0.970 Å", "from_the_defect_Å": 0.97, "in_the_perfect_film": "In at 2.11 Å (5 O), In at 2.17 Å (5 O), In at 2.20 Å (5 O)", "moved_from_there_Å": 0.95, "in_the_perfect_film_in_r²SCAN": {"C_Q_MHz": 3.68, "η": 0.34}, "C_Q_MHz": {"r²SCAN": -6.35, "LAK": -6.74, "HSE06": -6.29}, "η": {"r²SCAN": 0.74, "LAK": 0.65, "HSE06": 0.79}}, {"nucleus": "⁶⁷Zn of atom 39", "is": "the most changed metal within 4 Å", "neighbours": "O at 1.91, 1.96, 1.98, 2.10 and 2.27 Å; nearest metal Zn at 2.83 Å", "from_the_defect_Å": 2.67, "in_the_perfect_film": "O at 1.88, 1.94, 1.96 and 2.02 Å; nearest metal Zn at 2.80 Å", "moved_from_there_Å": 0.22, "in_the_perfect_film_in_r²SCAN": {"C_Q_MHz": 24.5, "η": 0.42}, "C_Q_MHz": {"r²SCAN": 16.1, "LAK": 16.6, "HSE06": 16.6}, "η": {"r²SCAN": 0.35, "LAK": 0.35, "HSE06": 0.34}}], "other_atoms_within_4_Å": {"columns": "the atom (and its neighbours), its distance from the defect in Å, C_Q in MHz in the perfect film in r²SCAN, the same here in r²SCAN, LAK and HSE06, and η here in r²SCAN", "rows": ["O 130 (InZn2) 2.44 -3.18 -2.49 -2.29 -2.66 0.77", "O 107 (In4) 2.49 -1.52 -1.50 -1.39 -1.61 0.29", "In 15 (6 O, was 5 O) 2.56 207 302 301 318 0.81", "O 138 (In2Zn2) 2.57 4.47 4.24 3.92 4.48 0.86", "In 14 (5 O) 2.64 -124 -102 -100 -108 0.32", "O 78 (InZn3) 2.68 2.51 -2.21 -2.12 -2.31 0.62", "Zn 68 (4 O) 2.69 -12.9 -12.6 12.8 -13.1 0.98", "In 27 (5 O) 3.03 296 312 308 332 0.27", "In 24 (5 O) 3.07 43 263 262 277 0.79", "Zn 61 (5 O) 3.19 -22.5 27.1 27.8 27.4 0.88", "O 137 (In3Zn) 3.24 2.83 2.89 2.68 3.04 0.36", "Zn 49 (5 O) 3.26 14.0 -14.6 -15.0 -15.3 0.93", "O 147 (In2Zn, was In3Zn) 3.37 1.03 1.26 1.13 1.35 0.70", "O 160 (In2Zn2) 3.49 -3.27 -2.86 -2.71 -3.03 0.45", "O 154 (InZn2) 3.54 3.47 3.86 3.62 4.06 0.51", "O 119 (InZn2, was In2Zn2) 3.73 6.41 6.00 5.62 6.25 0.08", "O 136 (In3, was In4) 3.79 3.51 4.25 3.89 4.53 0.67"]}, "run_times": ["r²SCAN ground state, with core levels and field gradients, in VASP, 2 runs (162 to 163 atoms): 634 to 850 s each on 16 vCPUs (AMD EPYC, Intel Xeon).", "LAK ground state, with core levels and field gradients, in VASP (163 atoms): 858 s on 16 vCPUs (AMD EPYC).", "HSE06 ground state, with core levels and field gradients, in VASP (163 atoms): 2,488 s on 16 vCPUs (AMD EPYC)."]}